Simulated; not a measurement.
{"formula": "Cu6SnWS8", "space_group": "F-43m", "property": "lattice thermal conductivity", "of": {"temperature_K": 300}, "method": {"name": "the phonons' Boltzmann equation with three-phonon, four-phonon and isotope scattering, and wave-like tunnelling between branches, on forces from r²SCAN", "program": "The DFT code, phono3py 4.13 and FourPhonon 1.3, with our own scripts for the force constants", "known_error": "In our test of r²SCAN near 300 K on 44 crystals that are bonded in three dimensions, it lay typically 13% above single crystals' measured values and 50% above polycrystals', and one in ten was off by a factor of 2."}, "notes": ["The crystal is taken as perfectly ordered, and any mixing of its elements on one kind of site, as in a solid solution, would usually lower the conductivity, and greatly if their masses differ widely.", "The conductivity is a mean over directions, for the perfect lattice as it is at 0 K, whether or not that survives to this temperature.", "The force constants were fitted to the forces in 54 randomly displaced supercells, with Born charges found by perturbation theory with r²SCAN.", "The strongest bonds set the cubic forces' share, which says little of a loosely held atom.", "The carriers' medians are weighted by the heat that each mode carries, and that of the free path needn't be the product of the other two. These medians follow whichever modes still carry the heat, so more scattering can raise them.", "Branches are counted from the lowest at each wavevector.", "The phonons' mesh has 343 wavevectors, and a listed mode's share of the heat is that of all its equivalent wavevectors together. The modes nearest Γ also stand for the longer waves that the mesh misses, so their shares, and those of the lowest frequencies, depend on the mesh.", "Tunnelling between branches is in the conductivity, and is left out of the shares of the heat and of the medians.", "The grains' walls are taken to scatter every phonon.", "An element's sites are numbered in the order in which the structure lists them.", "Wavevectors q are in the reciprocal axes of the conventional cell.", "The values leave out spin–orbit coupling.", "The remaining notes are on the crystal's structure and ground state.", "r²SCAN puts Cu's and Ag's filled d levels too high, so such a compound's gap is typically 0.6 to 1.1 eV too narrow, and can close."], "caution": "The crystal's structure or ground state is in some doubt; see the notes after the results.", "values": {"conductivity_W_per_m_K": 6.9, "isotopically_pure_conductivity_W_per_m_K": 7.0, "conductivity_in_100_nm_grains_W_per_m_K": 2.9, "frequency_below_which_heat_is_carried_in_100_nm_grains_cm-1": {"50%": 42, "90%": 80}, "percent_of_heat_by_the_lowest_three_branches_in_100_nm_grains": 81, "lattice_thermal_diffusivity_mm2_per_s": 3.6, "isochoric_heat_capacity_MJ_per_m3_K": 1.9, "heat_carriers": {"median_free_path_nm": 180, "median_speed_km_per_s": 1.9, "median_lifetime_ps": 68, "percent_of_heat_capacity_that_carries_half_the_heat": 0.6}, "frequency_below_which_heat_is_carried_cm-1": {"50%": 34, "90%": 60}, "percent_of_heat_by_frequency_cm-1": {"0 to 20": 16, "20 to 30": 15, "30 to 40": 38, "40 to 50": 11, "50 to 60": 10, "60 to 70": 3, "70 to 80": 2, "over 80": 5}, "percent_of_heat_by_branch": {"1": 37, "2": 33, "3": 21, "4": 1, "5": 0, "6": 1, "7 to 48": 6}, "modes_that_carry_the_most_heat": [{"branch": 3, "at": "q = (1/7, 1/7, 1/7)", "equivalent_wavevectors": 8, "frequency_cm-1": 34, "speed_km_per_s": 4.2, "lifetime_ps": 64, "percent_of_heat": 9.2}, {"branch": 1, "at": "q = (1/7, 1/7, 1/7)", "equivalent_wavevectors": 8, "frequency_cm-1": 16, "speed_km_per_s": 1.9, "lifetime_ps": 250, "percent_of_heat": 7.8}, {"branch": 2, "at": "q = (1/7, 1/7, 1/7)", "equivalent_wavevectors": 8, "frequency_cm-1": 16, "speed_km_per_s": 1.9, "lifetime_ps": 250, "percent_of_heat": 7.8}, {"branch": 1, "at": "q = (3/7, 1/7, 1/7)", "equivalent_wavevectors": 24, "frequency_cm-1": 32, "speed_km_per_s": 2.2, "lifetime_ps": 85, "percent_of_heat": 7.0}, {"branch": 1, "at": "q = (2/7, 2/7, 0)", "equivalent_wavevectors": 12, "frequency_cm-1": 23, "speed_km_per_s": 1.8, "lifetime_ps": 190, "percent_of_heat": 5.8}, {"branch": 3, "at": "q = (2/7, 0, 0)", "equivalent_wavevectors": 6, "frequency_cm-1": 36, "speed_km_per_s": 3.7, "lifetime_ps": 64, "percent_of_heat": 5.0}, {"branch": 2, "at": "q = (3/7, 1/7, 1/7)", "equivalent_wavevectors": 24, "frequency_cm-1": 32, "speed_km_per_s": 1.8, "lifetime_ps": 74, "percent_of_heat": 4.3}, {"branch": 2, "at": "q = (2/7, 2/7, 0)", "equivalent_wavevectors": 12, "frequency_cm-1": 31, "speed_km_per_s": 2.3, "lifetime_ps": 80, "percent_of_heat": 3.9}], "heat_capacity_weighted_anharmonic_linewidth_percent_of_frequency": 2.4, "cubic_forces_at_classical_thermal_displacements_percent_of_harmonic": 20, "four_phonon_percent_of_heat_carrying_phonons_scattering": 14, "tunnelling_percent_of_conductivity": 3}, "structure": {"cell": {"a": 10.808}, "sites": [["Cu", "24f", 0.2515, 0, 0], ["Sn", "4c", 0.25, 0.25, 0.25], ["W", "4a", 0, 0, 0], ["S", "16e", 0.3803, 0.3803, 0.3803], ["S", "16e", 0.8795, 0.8795, 0.8795]], "relaxed_in": "r²SCAN", "starting_structure": "a calculated one from the Materials Cloud three-dimensional crystals database, as copied in the data set Massive Atomic Diversity"}, "ground_state": {"method": "r²SCAN", "program": "dft", "energy_above_hull_meV_per_atom": 0, "magnetic_order": "none"}, "notes_on_the_results": {"notes": ["The conductivity would be 16% higher without four-phonon scattering, and 1% lower in the relaxation-time approximation.", "Our own correction for the longest sound waves, which phono3py's mesh samples poorly, gives 19% of the conductivity.", "Tunnelling isn't calculated again for the mean values without four-phonon scattering, with one isotope of each element and in grains, but is held at 0.19 W/(m K).", "By the fitted force constants, the lowest optical mode at Γ is 57 cm⁻¹, with 77% of its kinetic energy on Cu and 23% on S (11% on S1 and 11% on S2); and the lowest mode of the waves that double the cell, at L, is 38 cm⁻¹, moving the atoms mostly across the wavevector, with 44% of its kinetic energy on Cu, 25% on S (15% on S2) and 23% on W. Under 40 cm⁻¹ the fit can be off by tens of cm⁻¹, and can hide a weak instability.", "A separate calculation of its harmonic spectrum, by frozen waves, found no imaginary mode at its own wavevectors.", "The remaining notes are on the crystal's structure and ground state.", "Learned potentials relaxed some other structures of this formula and put them higher, and DFT didn't calculate them, so one may still be lower."]}, "run_times": {"this_property": ["Drawing of randomly displaced supercells: 1 s on 4 vCPUs (AMD EPYC).", "r²SCAN single point, 58 runs: from 12 s (48 atoms, 9 k-points) to 47 s (80 atoms, 12 k-points) on 16 vCPUs (AMD EPYC), summing to 23 min.", "r²SCAN DFPT permittivity and Born charges with their ground state (16 atoms, 5×5×5 k-mesh, further k-points of its own for the field's response): 37 s on 16 vCPUs (AMD EPYC).", "phono3py and FourPhonon, phonon Boltzmann transport with three-phonon scattering and randomly sampled four-phonon processes, after a fit of force constants to given forces (16 atoms, 343 three-phonon q-points): 46 s on 16 vCPUs (Intel Xeon).", "Together these used 6.6 vCPU-hours."]}}